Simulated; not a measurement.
{"formula": "Ag5OF5", "space_group": "C2/m", "property": "band gap", "method": {"name": "HSE06, without phonons or spin–orbit coupling", "program": "dft", "known_error": "We have no test on such magnets, and in our tests on 44 magnetic insulators of 3d metals HSE06 missed the measured gap by 0.7 eV on average."}, "notes": ["Whether the gap is direct is judged in the zone of the magnetic cell, which is twice as large as the crystal's primitive cell and folds its bands.", "The remaining notes are on the crystal's structure and ground state.", "Without a U, r²SCAN can turn an insulating oxide or halide with moments into a metal.", "r²SCAN can give a metal moments that are too large, or that the real one lacks, and can choose the wrong order."], "caution": "The crystal's structure or ground state is in some doubt; see the notes after the results.", "values": {"band_gap_eV": 0.75, "gap_type": "indirect", "least_direct_gap_eV": 0.99, "sizes_of_the_largest_moments_within_atomic_spheres_μB": {"O": 0.63, "Ag": 0.26}}, "structure": {"cell": {"a": 10.681, "b": 4.904, "c": 6.642, "beta": 108.25}, "sites": [["Ag", "2a", 0, 0, 0], ["Ag", "4i", 0.3426, 0, 0.6828], ["Ag", "4i", 0.3533, 0, 0.1691], ["O", "2b", 0, 0.5, 0], ["F", "2d", 0, 0.5, 0.5], ["F", "4i", 0.1771, 0, 0.8549], ["F", "4i", 0.2018, 0, 0.3431]], "relaxed_in": "r²SCAN", "starting_structure": "a calculated one from the Alexandria database"}, "ground_state": {"method": "r²SCAN", "program": "dft", "energy_above_hull_meV_per_atom": 63, "band_gap_eV": 0.0, "magnetic_order": "antiferromagnetic", "kind_of_order_is_decided_in_this_method": false}, "notes_on_the_results": {"notes": ["The structure was relaxed as a metal's, since r²SCAN leaves it no gap.", "The remaining notes are on the crystal's structure and ground state.", "The magnetic order is undecided, since the lowest states are too close to rank with confidence."]}, "run_times": {"this_property": ["HSE06 single point with band energies, 2 runs (22 atoms, 54 k-points, spin-polarised): 79 s (bands at 5 k-points) and 91 s (bands at 7 k-points) on 32 vCPUs (AMD EPYC).", "PBEsol+U single point (22 atoms, 9 k-points, spin-polarised): 7 s on 4 vCPUs (AMD EPYC).", "HSE06 single point (22 atoms, 54 k-points, spin-polarised): 9.8 min on 16 vCPUs (AMD EPYC).", "Together these used 4.1 vCPU-hours."]}}